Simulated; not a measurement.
{"formula": "ZnGeP2", "space_group": "I-42d", "property": "the gap in a hybrid made for molecules, with unscreened exchange at long range", "method": {"name": "a long-range corrected hybrid, starting from the crystal as relaxed in r²SCAN", "program": "dft", "settings": {"hybrid": "CAM-B3LYP"}, "run_in": "CAM-B3LYP", "as_run": ["The DFT code calculated the crystal as relaxed in r²SCAN, with no atom moved, in CAM-B3LYP, which has 19% exact exchange at short range and 65% at long range, with parameters fitted to molecules."], "in_general": "CAM-B3LYP (Yanai et al., 2004) and LC-ωPBE (Vydrov and Scuseria, 2006) lack a crystal's screening. Spin–orbit coupling and zero-point motion are left out. Allowing for those, in our tests CAM-B3LYP's gaps were 1 to 3 eV too wide in semiconductors and main-group oxides, and LC-ωPBE's 4 to 5, reaching 5 and 7 with partly filled d shells. CAM-B3LYP was within about 1 eV in alkali halides and alkaline-earth fluorides. The DFT code gives the levels and the moments. Our own scripts find the band edges, taking levels between the k-mesh's points from a like hybrid of shorter range."}, "notes": ["The DFT code calculated the crystal as relaxed in r²SCAN, with no atom moved, in CAM-B3LYP, which has 19% exact exchange at short range and 65% at long range, with parameters fitted to molecules."], "values": {"band_gap_by_CAM-B3LYP_in_eV": 4.49}, "structure": {"cell": {"a": 5.447, "c": 10.73}, "sites": [["Zn", "4a", 0, 0, 0], ["Ge", "4b", 0, 0, 0.5], ["P", "8d", 0.2542, 0.25, 0.125]], "relaxed_in": "r²SCAN", "starting_structure": "a measured one from the Crystallography Open Database"}, "notes_on_the_results": {"notes": ["Band gap (CAM-B3LYP): 4.49 eV, indirect, from Γ to a point near k = (0.14, 0, 1). The least direct gap is 4.68 eV, at Γ. r²SCAN's own gap is 1.43 eV, and its least direct gap is 1.63 eV. Here k is in the reciprocal axes of the conventional cell."]}, "run_times": {"this_calculation": ["CAM-B3LYP single point (8 atoms, 5×5×5 k-mesh): 27 s on 16 vCPUs (Intel Xeon).", "The DFT code, double-range-separated hybrid single point with band energies (8 atoms, 5×5×5 k-mesh, bands at 4 k-points): 44 s on 16 vCPUs (AMD EPYC).", "Together these used 19 vCPU-minutes."]}}